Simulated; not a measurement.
{"formula": "CsPb2GaF8", "space_group": "P-1", "property": "relaxed structure and formation energy", "method": {"name": "r²SCAN", "program": "dft", "known_error": "On oxides and halides in our tests, it missed measured formation enthalpies by 0.07 eV per atom and volumes by 1% on average. Its competing phases and elements may have used any of our builds. Put on one zero, their energies agreed within 0.13 meV per atom in nine of ten, but about one magnetic run in fifty ended in another state."}, "notes": ["A learned potential took the relaxation's first steps, and DFT finished it. No distortion of lower symmetry was looked for, except any that an order of spins or orbitals brings, so the crystal may be unstable against one.", "The values with spin–orbit coupling rest on a further run, with no atom moved. All the others leave it out. In our tests on four compounds of Pb, formation energies lay 0.12 eV per atom below measured enthalpies on average without the coupling, and 0.03 below with it.", "The hull is built from a list of measured and predicted phases of these elements, in the same method. Most of those were relaxed by a learned potential and then loosely by DFT, which in a few left the potential's cell as it was.", "Without spin–orbit coupling, which lowers free atoms of Tl, Pb, Bi and Po, the cohesive energy is too high.", "A label such as F1 counts that element's sites, in the structure's order.", "The formation energy is relative to bcc Cs, fcc Pb, α-Ga and F₂ molecules.", "Our list of phases has no other structure of this formula, so none was compared.", "Without spin–orbit coupling, the gap in r²SCAN of a halide of Tl or Pb is typically about 10% too narrow.", "With spin–orbit coupling a gap in r²SCAN is usually too narrow, so it needn't be nearer the real one than the gap without."], "structure": {"cell": {"a": 5.268, "b": 5.542, "c": 7.574, "alpha": 84.32, "beta": 67.7, "gamma": 84.28}, "sites": [["Cs", "1a", 0, 0, 0], ["Pb", "2i", 0.402, 0.4793, 0.2761], ["Ga", "1b", 0, 0, 0.5], ["F", "2i", 0.0676, 0.2715, 0.6055], ["F", "2i", 0.2187, 0.7878, 0.6018], ["F", "2i", 0.2415, 0.4925, 0.0352], ["F", "2i", 0.3198, 0.0612, 0.2709]], "relaxed_in": "r²SCAN", "before_relaxation": {"source": "a calculated one from the Alexandria database", "space_group": "P-1", "cell": {"a": 5.501, "b": 5.592, "c": 7.617, "alpha": 85.54, "beta": 69.47, "gamma": 82.38}, "sites": [["Cs", "1a", 0, 0, 0], ["Pb", "2i", 0.3845, 0.4702, 0.2763], ["Ga", "1b", 0, 0, 0.5], ["F", "2i", 0.0621, 0.2713, 0.6125], ["F", "2i", 0.2248, 0.7813, 0.5975], ["F", "2i", 0.2593, 0.48, 0.0139], ["F", "2i", 0.3017, 0.0524, 0.2736]]}}, "values": {"formation_energy_eV_per_atom": -2.754, "energy_above_hull_meV_per_atom": 41, "cohesive_energy_eV_per_atom": 4.1, "band_gap_eV": 4.88, "gap_is_direct": false, "least_direct_gap_eV": 4.91, "density_g_per_cm3": 6.29, "volume_Å3_per_atom": 16.92, "magnetic_order": "none", "formation_energy_with_spin_orbit_eV_per_atom": -2.694, "band_gap_with_spin_orbit_eV": 4.56, "least_direct_gap_with_spin_orbit_eV": 4.58, "dimensions_of_bonding": 3, "is_polar": false, "nearest_neighbours_Å": {"Ga–F": 1.88, "Pb–F": 2.28, "Cs–F": 3.0}, "neighbours": {"Cs": "12 F at 3.00 to 3.39 Å", "Pb": "6 F at 2.28 to 2.75 Å [1 more F at 2.94 Å]", "Ga": "6 F (2 at 1.88, 2 at 1.89 and 2 at 1.93 Å) [GaF₆ octahedron]", "F1 and F2": "1 Ga at 1.88 to 1.89 Å, 2 Pb at 2.59 to 2.94 Å and 1 Cs at 3.10 to 3.12 Å", "F3": "2 Pb at 2.28 and 2.40 Å (113° apart) and 2 Cs at 3.00 and 3.20 Å", "F4": "1 Ga at 1.93 Å, 1 Pb at 2.41 Å (Ga–F–Pb 105°) and 2 Cs at 3.17 and 3.39 Å"}, "shortest_distances_of_other_pairs_Å": {"Pb–Ga": 3.45, "Cs–Ga": 3.79, "Pb–Pb": 3.9, "Cs–Pb": 3.97}, "lowest_mixture_of_other_formulas": [{"formula": "Cs3Ga2F9", "space_group": "P6_3/mmc", "share_of_atoms": 0.389, "formation_energy_eV_per_atom": -3.048, "structure_is_by_analogy": true}, {"formula": "PbF2", "space_group": "Fm-3m", "share_of_atoms": 0.361, "formation_energy_eV_per_atom": -2.557, "structure_is_from": "the Materials Project"}, {"formula": "Pb5Ga3F19", "space_group": "I4cm", "share_of_atoms": 0.25, "formation_energy_eV_per_atom": -2.746, "structure_is_from": "the Materials Project"}], "energy_above_that_mixture_meV_per_atom": 41}, "notes_on_the_results": {"notes": ["Through its 6 F, Pb shares edges with 2 Pb and 1 Ga, and corners with 2 Ga. Through its 6 F, Ga shares edges with 2 Pb, and corners with 4 Pb. That count leaves out Cs.", "No moments survive from a start with parallel spins.", "The band gap is indirect, from a point near k = (−0.22, 0.43, 0.13) to the zone-boundary point k = (0, 0.5, 0). The least direct gap lies at the zone-boundary point k = (0, 0.5, 0). Here k is in the reciprocal axes of the conventional cell."]}, "run_times": {"relaxation_and_ground_state": ["The learned potential PET-MAD, first guess at the structure, which DFT may not use (12 atoms): 19 s on 4 vCPUs (AMD EPYC).", "r²SCAN single point, 2 runs (12 atoms): 11 s (32 k-points) and 24 s (60 k-points, spin-polarised) on 4 vCPUs (Intel Xeon).", "r²SCAN single point (12 atoms, 210 k-points): 11 s on 16 vCPUs (Intel Xeon).", "r²SCAN relaxation (12 atoms, 60 k-points, 7 steps): 15 s on 16 vCPUs (Intel Xeon).", "r²SCAN single point with band energies (12 atoms, 48 k-points, bands at 191 k-points): 10 s on 16 vCPUs (Intel Xeon).", "r²SCAN single point with band energies, 2 runs (12 atoms, 48 k-points): 16 s (bands at 15 k-points) and 20 s (bands at 22 k-points) on 4 vCPUs (Intel Xeon).", "r²SCAN+SOC single point with band energies, 2 runs (12 atoms, 32 k-points): 17 s (bands at 15 k-points) and 36 s (with a search for the band edges over many further k-points) on 16 vCPUs (Intel Xeon).", "Together these used 30 vCPU-minutes."]}}